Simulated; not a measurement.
{"guest": "B", "face": "Ti(0001)", "about": "B in place of Ti, from the face inwards. That bears on whether it gathers at the face of a growing film of Ti, or is buried in it.", "method": "Plane-wave PAW DFT in VASP 6.6.1, with its usual datasets at 450 eV. rev-vdW-DF2 made the structures, from the proposals of the learned potential PET-MAD. RPBE, BEEF-vdW and r²SCAN+rVV10 are single points on those, with all lengths scaled to each one's own lattice. The face is an ideal one, in a small cell with no other defect, and energies are electronic unless they say otherwise. The slab is Ti42, 11.5 Å thick with its lowest 14 atoms held, in a cell of 0.51 nm² by 25 Å. Its k-mesh is 3×3 for structures and 5×5 for energies, which are extrapolated from a Gaussian smearing of 0.2 eV, and have a dipole correction. The slab's runs have no spin, and each state was tested for a magnet from one start in rev-vdW-DF2. Against rev-vdW-DF2's, lengths are +1.8% in RPBE, +0.7% in BEEF-vdW, +0.6% in r²SCAN+rVV10. The guest is counted from BH3 less 3/2 H2, in the gas, and the atom that it replaces from solid Ti.", "search": "One Ti atom was replaced in each of 3 of its planes. At each site, PET-MAD relaxed 32 starts up to 1.5 Å off the site, and DFT the lowest one or two that stayed within 2.4 Å of it and left the other atoms on theirs. Any structure in which whole planes of the film had slid was set aside, even if lower, since these values are for the unfaulted film. The guest may be lower between the atoms, on top of the face, or where a neighbour has filled the site, none of which is sought here, and nor is any barrier.", "known_errors": ["Our check against measurements, mostly quoted ones, had only lone atoms in pure metals, with no halogen and only two on a lattice site. It added the interstitials' zero-point energies. For the deepest H's energy against the enthalpy of solution in the bulk, in 14 cases (H), rev-vdW-DF2 was off by a mean 0.11 eV (24% of their mean size), and by 21% in the changes between them, which met our mark. The first figure is 42% in RPBE, 52% in BEEF-vdW and 23% in r²SCAN+rVV10. For the face's state against the deepest, beside the enthalpy of segregation, in 15 cases (C, S, Si and H), rev-vdW-DF2 was off by a mean 0.29 eV (23% of their mean size), and by 56% in the changes between them, which missed our mark. The first figure is 25% in RPBE, 25% in BEEF-vdW and 30% in r²SCAN+rVV10. Those on a lattice site were off by 0.70 eV (50%) and 0.75 eV (79%), against measurements that we had marked beforehand as weak.", "In random samples, the differences between a case's states and tops moved by a mean 0.01 eV (1% of their mean size) and at most 0.10 eV, in 174 cases, with two more k-points each way in rev-vdW-DF2. Lone atoms' formation energies then moved by a mean 0.01 eV (1% of their mean size) and at most 0.14 eV, in 171 cases. The Bader charges' grid wasn't tested.", "Our DFT code, a second code with its own datasets, differed on the energies between states and tops by a mean 0.02 eV (1% of their mean size) and at most 0.14 eV, in 122 cases, and in r²SCAN+rVV10 by a mean 0.02 eV (1% of their mean size) and at most 0.15 eV, in 122 cases. It didn't repeat the formation energies.", "On lattice sites, a larger slab moved those differences in rev-vdW-DF2 by a mean 0.11 eV (13% of their mean size) and at most 0.53 eV, in 18 cases, and the formation energies by a mean 0.09 eV (5% of their mean size) and at most 0.59 eV, in 20 cases.", "Between the atoms, a larger slab moved those differences in rev-vdW-DF2 by a mean 0.08 eV (4% of their mean size) and at most 0.37 eV, in 9 cases, and the formation energies by a mean 0.05 eV (4% of their mean size) and at most 0.20 eV, in 9 cases.", "With three times the starts, on the same potential, 1 of 119 states and 1 of 15 tops were new or over 0.05 eV lower."], "sites": [{"site_under_the_outermost_atoms_Å": 0.0, "the_guest_lies": "in the site", "formation_energy_eV": {"rev-vdW-DF2": -1.13, "RPBE": -0.76, "BEEF-vdW": -0.88, "r²SCAN+rVV10": -1.14, "range": "0.38 eV, 39% of their mean size", "signs": "agree"}, "energy_over_that_at_4.5_Å_eV": {"rev-vdW-DF2": -0.39, "RPBE": -0.62, "BEEF-vdW": -0.54, "r²SCAN+rVV10": -0.6, "range": "0.23 eV, 43% of their mean size", "signs": "agree"}, "in_rev-vdW-DF2": {"move_off_the_site_Å": 0.77, "height_over_the_clean_face's_outermost_atoms_Å": -0.52, "nearest_neighbours_Å": {"Ti": [2.32, 2.35, 2.4, 2.4, 2.42, 2.49, 2.52]}, "bader_charge_e": -1.72, "largest_move_of_a_film_atom_Å": 0.58, "it_and_its_neighbours_Å": "B 0.00 0.00 -0.52; Ti -0.87 1.15 -2.34; Ti 1.29 -0.81 -2.32; Ti 2.31 0.57 -0.16; Ti 0.11 2.36 -0.08; Ti -1.36 -1.56 -1.78; Ti 1.36 -2.03 -0.03; Ti -2.27 1.01 -0.10"}}, {"site_under_the_outermost_atoms_Å": 2.2, "the_guest_lies": "in the site", "formation_energy_eV": {"rev-vdW-DF2": -0.99, "RPBE": -0.48, "BEEF-vdW": -0.65, "r²SCAN+rVV10": -0.83, "range": "0.51 eV, 69% of their mean size", "signs": "agree"}, "energy_over_that_at_4.5_Å_eV": {"rev-vdW-DF2": -0.24, "RPBE": -0.33, "BEEF-vdW": -0.3, "r²SCAN+rVV10": -0.29, "range": "0.09 eV, 31% of their mean size", "signs": "agree"}, "in_rev-vdW-DF2": {"move_off_the_site_Å": 0.51, "height_over_the_clean_face's_outermost_atoms_Å": -2.57, "nearest_neighbours_Å": {"Ti": [2.36, 2.39, 2.46, 2.47, 2.47, 2.49, 2.49, 2.55]}, "bader_charge_e": -1.75, "largest_move_of_a_film_atom_Å": 0.95, "it_and_its_neighbours_Å": "B 0.00 0.00 -2.57; Ti -0.85 0.35 -0.40; Ti -1.32 0.04 -4.56; Ti 1.05 -1.26 -0.73; Ti 0.86 2.23 -1.96; Ti 0.85 -1.62 -4.22; Ti -2.21 -1.11 -2.25; Ti 1.24 1.05 -4.46; Ti -1.89 1.71 -2.34"}}, {"site_under_the_outermost_atoms_Å": 4.5, "the_guest_lies": "in the site", "formation_energy_eV": {"rev-vdW-DF2": -0.74, "RPBE": -0.14, "BEEF-vdW": -0.34, "r²SCAN+rVV10": -0.54, "range": "0.60 eV, 136% of their mean size", "signs": "agree"}, "in_rev-vdW-DF2": {"move_off_the_site_Å": 0.05, "height_over_the_clean_face's_outermost_atoms_Å": -4.57, "nearest_neighbours_Å": {"Ti": [2.63, 2.63, 2.63, 2.67, 2.67, 2.67, 2.78, 2.78, 2.79, 2.88, 2.89, 2.89]}, "bader_charge_e": -1.6, "largest_move_of_a_film_atom_Å": 0.38, "it_and_its_neighbours_Å": "B 0.00 0.00 -4.57; Ti -1.16 -1.02 -2.45; Ti 1.46 -0.50 -2.44; Ti -0.30 1.51 -2.44; Ti -0.99 -1.19 -6.74; Ti 1.52 -0.26 -6.75; Ti -0.54 1.45 -6.74; Ti 2.59 0.99 -4.59; Ti -2.16 1.76 -4.59; Ti -0.45 -2.75 -4.59; Ti 2.17 -1.89 -4.66; Ti 0.55 2.83 -4.66; Ti -2.74 -0.94 -4.67"}}], "doubts": ["Some of these results are doubtful; see the notes after them."], "notes_on_the_results": {"doubts": ["The clean slab is 0.02 eV lower with spin in rev-vdW-DF2, with a moment of 5.1 μB. Every method's energy includes that gain, and the structure wasn't relaxed with it."]}, "run_times": ["rev-vdW-DF2 single points on a crystal at several volumes in VASP (2 atoms): 539 s on 16 vCPUs (AMD EPYC).", "RPBE single points on a crystal at several volumes in VASP (2 atoms): 63 s on 16 vCPUs (AMD EPYC).", "BEEF-vdW single points on a crystal at several volumes in VASP (2 atoms): 542 s on 16 vCPUs (AMD EPYC).", "r²SCAN+rVV10 single points on a crystal at several volumes in VASP (2 atoms): 160 s on 16 vCPUs (AMD EPYC).", "a search with the learned potential PET-MAD, 4 runs (42 atoms): 29 to 61 s each on 16 vCPUs (AMD EPYC).", "rev-vdW-DF2 relaxation of a slab in VASP, with the learned potential PET-MAD choosing the steps, 7 runs (42 atoms): 1,529 to 3,763 s each on 16 vCPUs (AMD EPYC, Intel Xeon).", "rev-vdW-DF2 single point on a slab in VASP, with Bader's charges by critic2, 4 runs (42 atoms): 1,673 to 3,262 s each on 16 vCPUs (AMD EPYC).", "RPBE, BEEF-vdW and r²SCAN+rVV10 single points on a slab in VASP, 4 runs (42 atoms): 3,484 to 7,223 s each on 16 vCPUs (AMD EPYC, Intel Xeon).", "rev-vdW-DF2 test for spin in VASP, 4 runs (42 atoms): 10,591 to 15,053 s each on 16 vCPUs (AMD EPYC, Intel Xeon).", "rev-vdW-DF2 relaxation of a molecule, and its single points in four functionals, in VASP, 2 runs (2 to 4 atoms): 132 to 462 s each on 16 vCPUs (AMD EPYC)."]}